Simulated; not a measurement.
{"series": "The residual resistivity of amorphous Ir–N", "what_changes": "the share of N", "about": "These values are gathered from the members' own records, and the series may have further members that aren't given here. A pair of members is compared in the methods that have both. The methods disagree on it if two put it in opposite orders, each by more than any stated margin, and it's otherwise too close to tell if one is within that margin. Signs are counted likewise. A percentage is null where the mean size is within the margin. Agreement between methods doesn't show that they're right.", "quantities": [{"quantity": "the residual resistivity, in µΩ·cm", "methods_and_checks": ["The Kubo–Greenwood formula on plane-wave DFT in VASP, with our own extrapolation from an added scattering rate η to none, in three glasses of about 140 atoms that a learned potential quenched, with their atoms at rest after relaxations by a learned potential and then PBEsol. The cells' scatter leaves a value unsure by several per cent or more, in all the methods alike, so close members' order is unsure. We haven't tested the size of the glass's cell, or the speed of its quench. This method missed its lab check on glasses. r²SCAN (or PBEsol, for one with moments) was off by a factor of 1.5 on average, where our limit for passing is 1.35, against the measured resistivities of 14 amorphous alloys of transition metals with Si, Al or N. It was too low for 12 of them, and sevenfold too low for the richest in Si. It also put two of Ti with Si in the wrong order, among three pairs that differ only in composition. All were of two elements, only one had N, and none had Cu, Ru, Rh, Ir, B, C, O or two transition metals."], "members": [{"member": "20.0 at.% N", "note": "Up to 4 of a cell's light atoms ended within 1.6 Å of another, and so are bonded to each other.", "r²SCAN": 120.0, "PBEsol": 117.0, "LDA": 116.0}, {"member": "35.0 at.% N", "note": "Up to 16 of a cell's light atoms ended within 1.6 Å of another, and so are bonded to each other. Over a quarter of a cell's N has paired, some as closely as in N₂, so it is partly a metal with trapped molecules. Its elements have begun to part, on the scale of the whole cell, so the value may depend on the cell's size. A relaxation stopped early, with forces of up to 0.94 eV/Å and pressures of up to 0.3 GPa.", "r²SCAN": 164.0, "PBEsol": 161.0, "LDA": 160.0}], "agreement": {"margin": 10.0, "all methods": {"on_each_member's_sign": {"agree": 2, "disagree": 0}, "on_each_pair's_order": {"agree": 1, "disagree": 0}}, "PBEsol against r²SCAN": {"on_each_member's_sign": {"agree": 2, "disagree": 0}, "on_each_pair's_order": {"agree": 1, "disagree": 0}, "mean_difference": -3.0, "mean_absolute_difference_as_percent_of_the_mean_size": 2.1, "mean_absolute_difference_in_changes_between_members_as_percent_of_their_mean_size": 0.0}, "LDA against r²SCAN": {"on_each_member's_sign": {"agree": 2, "disagree": 0}, "on_each_pair's_order": {"agree": 1, "disagree": 0}, "mean_difference": -4.0, "mean_absolute_difference_as_percent_of_the_mean_size": 2.8, "mean_absolute_difference_in_changes_between_members_as_percent_of_their_mean_size": 0.0}}}]}